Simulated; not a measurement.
{"formula": "Ac2MnFeO6", "space_group": "Cmmm", "property": "band gap", "method": {"name": "HSE06, without phonons or spin–orbit coupling, but for the values that name the coupling", "program": "dft", "known_error": "In our tests on 44 magnetic insulators of 3d metals, HSE06 missed the measured gap, mostly an edge of absorption, by 0.7 eV on average, and was usually too wide."}, "notes": ["Whether the gap is direct is judged in the zone of the magnetic cell, which is twice as large as the crystal's primitive cell and folds its bands.", "That is with the moments along c, and is only an estimate, since a magnet's band edges may be other states in the two methods.", "The remaining notes are on the crystal's structure and ground state.", "r²SCAN+U can choose the wrong magnetic order, or give one to a crystal that really has none.", "With a U, an order of the d orbitals can distort a crystal far more than it really does."], "caution": "The crystal's structure or ground state is in some doubt; see the notes after the results.", "structure": {"cell": {"a": 7.813, "b": 8.141, "c": 3.959}, "sites": [["Mn", "2a", 0, 0, 0], ["Fe", "2b", 0.5, 0, 0], ["Ac", "4f", 0.25, 0.25, 0.5], ["O", "2c", 0.5, 0, 0.5], ["O", "2d", 0, 0, 0.5], ["O", "4g", 0.243, 0, 0], ["O", "4i", 0, 0.2572, 0]], "relaxed_in": "r²SCAN+U (U = 1.7 eV on Mn and 2.5 eV on Fe)", "starting_structure": "a calculated one from the Alexandria database"}, "values": {"band_gap_eV": 2.45, "gap_type": "indirect", "least_direct_gap_eV": 2.67, "band_gap_with_spin_orbit_eV": 2.45, "sizes_of_the_largest_moments_within_atomic_spheres_μB": {"Fe": 3.94, "Mn": 3.27}}, "ground_state": {"method": "r²SCAN+U", "program": "dft", "energy_above_hull_meV_per_atom": 33, "band_gap_eV": 1.02, "band_gap_with_spin_orbit_eV": 1.02, "magnetic_order": "antiferromagnetic"}, "notes_on_the_results": {"notes": ["Spin–orbit coupling doesn't change the gap in r²SCAN+U on this structure, and so is taken not to change HSE06's.", "The remaining notes are on the crystal's structure and ground state.", "The crystal's relaxation began in space group P4/mmm with 10 atoms in the primitive cell, and didn't keep that symmetry.", "Against the structure on which the magnetic orders were first compared, the lowest one's relaxation strains the crystal by up to 3.6% and shifts atoms by up to 0.10 Å."]}, "run_times": {"this_property": ["HSE06 single point with band energies (20 atoms, 3×3×3 k-mesh, bands at 8 k-points, spin-polarised): 53 s on 32 vCPUs (Intel Xeon)."]}}